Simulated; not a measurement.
{"formula": "RbTlBeF4", "space_group": "P2_1/m", "property": "electric field gradients and quadrupole couplings", "method": {"name": "r²SCAN", "program": "dft", "known_error": "In our tests on 74 crystals, 83 quadrupole couplings of various elements lay typically 10% from the measured ones, and within 25% four times in five, though small ones can be far off."}, "notes": ["The gradients are for atoms at rest. Vzz is the tensor's principal value of largest size. A coupling is the size of eQVzz/h, for the isotope's tabulated quadrupole moment Q (Stone, IAEA, INDC(NDS)-0833, 2021). A site's number counts its element's sites in the structure's order.", "Spin–orbit coupling is left out, which can move the gradients at and beside Tl. In our tests it moved some heavy elements' by next to nothing, and Bi's in Bi₂Se₃ by over half.", "We haven't compared a gradient at Tl with measurement, so the known error doesn't cover it.", "The remaining notes are on the crystal's structure and ground state.", "Without spin–orbit coupling, the gap in r²SCAN of a halide of Tl or Pb is typically about 10% too narrow.", "With spin–orbit coupling a gap in r²SCAN is usually too narrow, so it needn't be nearer the real one than the gap without."], "caution": "Some of these results are doubtful; see the notes after them.", "values": {"sites": {"Rb": {"Vzz_1e21_V_per_m2": -3.23, "asymmetry": 0.16, "Vzz_axis": "towards a neighbouring F", "isotope": "87Rb", "quadrupole_coupling_size_MHz": 10.4, "highest_NQR_line_MHz": 5.24}, "Tl": {"Vzz_1e21_V_per_m2": 1.29, "asymmetry": 0.94}, "Be": {"Vzz_1e21_V_per_m2": -0.062, "asymmetry": 0.97, "isotope": "9Be", "quadrupole_coupling_size_MHz": 0.079, "highest_NQR_line_MHz": 0.045}, "F1": {"Vzz_1e21_V_per_m2": 5.19, "asymmetry": 0.26}, "F2": {"Vzz_1e21_V_per_m2": 4.87, "asymmetry": 0.03}, "F3": {"Vzz_1e21_V_per_m2": 3.68, "asymmetry": 0.26}}}, "structure": {"cell": {"a": 5.767, "b": 5.709, "c": 7.965, "beta": 105.98}, "sites": [["Rb", "2e", 0.2146, 0.25, 0.0228], ["Tl", "2e", 0.297, 0.25, 0.5545], ["Be", "2e", 0.8081, 0.25, 0.2317], ["F", "2e", 0.6029, 0.25, 0.321], ["F", "2e", 0.7067, 0.25, 0.0298], ["F", "4f", 0.0269, 0.5309, 0.7135]], "relaxed_in": "r²SCAN", "starting_structure": "a calculated one from the Alexandria database"}, "ground_state": {"method": "r²SCAN", "program": "dft", "energy_above_hull_meV_per_atom": 24, "magnetic_order": "none"}, "notes_on_the_results": {"notes": ["Where the asymmetry is near 1, Vzz's sign and axis say little."]}, "run_times": {"this_property": ["r²SCAN single point with electric field gradients (14 atoms, 160 k-points): 26 s on 4 vCPUs (Intel Xeon)."]}}